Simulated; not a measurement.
{"material": "amorphous Ta₀.₆Al₀.₄O₂.₁ on 4H-SiC", "family": "amorphous insulators on GaN and silicon carbide", "design": {"channel": "4H-SiC", "host": "Ta", "guest": "Al", "share": 0.4, "nitrogen": 0}, "what": "one periodic stack of amorphous Ta₀.₆Al₀.₄O₂.₁ and 4H-SiC(0001), with two interfaces", "formula": "Al12Ta18C120H24O75Si120", "method": "Quenched from the melt with the learned potential PET-MAD, and partly relaxed in r²SCAN with the channel's inner planes held. The barriers use this stack's line-up, HSE06 edges for the channel, and dielectric-dependent PBE0 edges for the vibrating glass. The channel is two mirrored halves, whose backs are capped with hydrogen and face each other across a gap.", "check_against_measurements": {"summary": "Barriers for holes were compared with 18 photoemission values from three groups, mostly of simple oxides on GaN. A change of insulator within one group's values was 0.63 eV off, against 1.03 eV for predicting no change, but among the metal oxides alone it was hardly better than predicting no change. Barriers for electrons failed the same check (1.6 eV off, no better than no change), and oxynitrides, the interface's own dipole and the other properties are unchecked.", "properties": {"barrier for holes": {"bar": "missed, with an error in a change of 0.63 eV, where 0.5 was allowed and predicting no change gives 1.03", "least_change_taken_as_resolved": "0.65 eV"}}, "failed": {"barrier for electrons": "an error in a change of 1.63 eV, against a bar of 0.50 and 1.60 for predicting no change"}}, "caveats": ["The hybrid's gaps of these glasses can miss those of real films by about 2 eV either way. Silica's is 9.9 eV against a measured 8.9 (Afanas'ev and Stesmans, 2000), and MgO's barriers on GaN are 2.3 eV for holes and 0.1 for electrons, against a measured 1.2 and 2.8 (Supardan and colleagues, 2019)."], "caution": "Some of these results are doubtful; see the notes after them.", "quench_ps": 13.8, "barriers_ev": {"electrons": 0.84, "holes": 2.391}, "r2scan_gap_at_one_k_point_ev": 2.694, "largest_force_left_ev_angstrom": 0.102, "structure_from_learned_potential": {"lattice_angstrom": [[9.228, 5.328, 0.0], [-9.228, 5.328, 0.0], [0.0, 0.0, 44.707]], "sites_fractional": [["Si", 0.9972, 0.5055, 0.6158], ["Si", 0.1629, 0.8337, 0.6121], ["Si", 0.9965, 0.0032, 0.6136], ["Si", 0.1684, 0.332, 0.6144], ["Si", 0.3365, 0.666, 0.6145], ["Si", 0.3303, 0.166, 0.6128], ["Si", 0.497, 0.5, 0.612], ["Si", 0.666, 0.8362, 0.613], ["Si", 0.4948, 1.0, 0.6135], ["Si", 0.665, 0.3352, 0.6125], ["Si", 0.8259, 0.6638, 0.6129], ["Si", 0.8272, 0.1645, 0.6132], ["C", 0.1665, 0.6664, 0.6008], ["C", 0.3296, 0.9997, 0.5986], ["C", 0.1646, 0.1658, 0.5989], ["C", 0.3305, 0.4988, 0.5987], ["C", 0.4989, 0.8353, 0.5994], ["C", 0.4969, 0.3327, 0.599], ["C", 0.663, 0.6681, 0.5985], ["C", 0.8312, 0.0007, 0.5984], ["C", 0.6621, 0.1663, 0.5992], ["C", 0.8333, 0.5006, 0.5985], ["C", 0.9956, 0.8338, 0.5998], ["C", 0.999, 0.3362, 0.6021], ["Si", 0.1664, 0.6659, 0.5574], ["Si", 0.3327, 0.0, 0.5565], ["Si", 0.1663, 0.1665, 0.5568], ["Si", 0.3326, 0.4997, 0.5568], ["Si", 0.4999, 0.8337, 0.557], ["Si", 0.4993, 0.3331, 0.5567], ["Si", 0.666, 0.6671, 0.5566], ["Si", 0.8329, 0.9998, 0.5566], ["Si", 0.6657, 0.1663, 0.5569], ["Si", 0.8339, 0.5, 0.5567], ["Si", 0.9991, 0.8337, 0.5571], ["Si", 1.0, 0.3345, 0.5579], ["C", 0.1667, 0.5, 0.5427], ["C", 0.3333, 0.8333, 0.5427], ["C", 0.1667, 1.0, 0.5427], ["C", 0.3333, 0.3333, 0.5427], ["C", 0.5, 0.6667, 0.5427], ["C", 0.5, 0.1667, 0.5427], ["C", 0.6667, 0.5, 0.5427], ["C", 0.8333, 0.8333, 0.5427], ["C", 0.6667, 1.0, 0.5427], ["C", 0.8333, 0.3333, 0.5427], ["C", 0.0, 0.6667, 0.5427], ["C", 0.0, 0.1667, 0.5427], ["Si", 0.1667, 0.5, 0.5003], ["Si", 0.3333, 0.8333, 0.5003], ["Si", 0.1667, 1.0, 0.5003], ["Si", 0.3333, 0.3333, 0.5003], ["Si", 0.5, 0.6667, 0.5003], ["Si", 0.5, 0.1667, 0.5003], ["Si", 0.6667, 0.5, 0.5003], ["Si", 0.8333, 0.8333, 0.5003], ["Si", 0.6667, 1.0, 0.5003], ["Si", 0.8333, 0.3333, 0.5003], ["Si", 0.0, 0.6667, 0.5003], ["Si", 0.0, 0.1667, 0.5003], ["C", 0.1667, 0.6667, 0.4862], ["C", 0.3333, 0.0, 0.4862], ["C", 0.1667, 0.1667, 0.4862], ["C", 0.3333, 0.5, 0.4862], ["C", 0.5, 0.8333, 0.4862], ["C", 0.5, 0.3333, 0.4862], ["C", 0.6667, 0.6667, 0.4862], ["C", 0.8333, 0.0, 0.4862], ["C", 0.6667, 0.1667, 0.4862], ["C", 0.8333, 0.5, 0.4862], ["C", 0.0, 0.8333, 0.4862], ["C", 0.0, 0.3333, 0.4862], ["Si", 0.1667, 0.6667, 0.444], ["Si", 0.3333, 0.0, 0.444], ["Si", 0.1667, 0.1667, 0.444], ["Si", 0.3333, 0.5, 0.444], ["Si", 0.5, 0.8333, 0.444], ["Si", 0.5, 0.3333, 0.444], ["Si", 0.6667, 0.6667, 0.444], ["Si", 0.8333, 0.0, 0.444], ["Si", 0.6667, 0.1667, 0.444], ["Si", 0.8333, 0.5, 0.444], ["Si", 0.0, 0.8333, 0.444], ["Si", 0.0, 0.3333, 0.444], ["C", 1.0, 0.5, 0.4301], ["C", 0.1667, 0.8333, 0.4301], ["C", 0.0, 0.0, 0.4301], ["C", 0.1667, 0.3333, 0.4301], ["C", 0.3333, 0.6667, 0.4301], ["C", 0.3333, 0.1667, 0.4301], ["C", 0.5, 0.5, 0.4301], ["C", 0.6667, 0.8333, 0.4301], ["C", 0.5, 1.0, 0.4301], ["C", 0.6667, 0.3333, 0.4301], ["C", 0.8333, 0.6667, 0.4301], ["C", 0.8333, 0.1667, 0.4301], ["Si", 1.0, 0.5, 0.3877], ["Si", 0.1667, 0.8333, 0.3877], ["Si", 0.0, 0.0, 0.3877], ["Si", 0.1667, 0.3333, 0.3877], ["Si", 0.3333, 0.6667, 0.3877], ["Si", 0.3333, 0.1667, 0.3877], ["Si", 0.5, 0.5, 0.3877], ["Si", 0.6667, 0.8333, 0.3877], ["Si", 0.5, 1.0, 0.3877], ["Si", 0.6667, 0.3333, 0.3877], ["Si", 0.8333, 0.6667, 0.3877], ["Si", 0.8333, 0.1667, 0.3877], ["C", 0.1667, 0.6667, 0.3736], ["C", 0.3333, 0.0, 0.3736], ["C", 0.1667, 0.1667, 0.3736], ["C", 0.3333, 0.5, 0.3736], ["C", 0.5, 0.8333, 0.3736], ["C", 0.5, 0.3333, 0.3736], ["C", 0.6667, 0.6667, 0.3736], ["C", 0.8333, 0.0, 0.3736], ["C", 0.6667, 0.1667, 0.3736], ["C", 0.8333, 0.5, 0.3736], ["C", 0.0, 0.8333, 0.3736], ["C", 0.0, 0.3333, 0.3736], ["H", 0.1667, 0.6667, 0.3497], ["H", 0.3333, 0.0, 0.3497], ["H", 0.1667, 0.1667, 0.3497], ["H", 0.3333, 0.5, 0.3497], ["H", 0.5, 0.8333, 0.3497], ["H", 0.5, 0.3333, 0.3497], ["H", 0.6667, 0.6667, 0.3497], ["H", 0.8333, 0.0, 0.3497], ["H", 0.6667, 0.1667, 0.3497], ["H", 0.8333, 0.5, 0.3497], ["H", 0.0, 0.8333, 0.3497], ["H", 0.0, 0.3333, 0.3497], ["Si", 0.0051, 0.5052, 0.9998], ["Si", 0.1649, 0.8341, 0.9999], ["Si", 0.001, 0.0007, 0.0], ["Si", 0.17, 0.3385, 0.9997], ["Si", 0.3349, 0.6695, 0.0018], ["Si", 0.3331, 0.1728, 0.9974], ["Si", 0.5028, 0.5079, 0.0004], ["Si", 0.6667, 0.8383, 0.001], ["Si", 0.5015, 0.0023, 0.0013], ["Si", 0.6664, 0.3357, 0.0009], ["Si", 0.8324, 0.6703, 0.0003], ["Si", 0.8317, 0.1742, 0.9984], ["C", 0.1691, 0.6708, 0.0146], ["C", 0.3329, 0.0038, 0.0125], ["C", 0.1667, 0.169, 0.0134], ["C", 0.3358, 0.5039, 0.015], ["C", 0.5006, 0.8359, 0.0151], ["C", 0.4997, 0.3381, 0.0132], ["C", 0.6682, 0.6718, 0.0147], ["C", 0.8344, 0.006, 0.0127], ["C", 0.6662, 0.1694, 0.0149], ["C", 0.8357, 0.5037, 0.0133], ["C", 0.9999, 0.8343, 0.0146], ["C", 0.0007, 0.3364, 0.0132], ["Si", 0.1669, 0.6673, 0.0566], ["Si", 0.333, 0.0011, 0.0557], ["Si", 0.1669, 0.167, 0.0558], ["Si", 0.3338, 0.5004, 0.0567], ["Si", 0.5001, 0.8336, 0.0569], ["Si", 0.4993, 0.3338, 0.0559], ["Si", 0.6668, 0.6674, 0.0566], ["Si", 0.8338, 0.0016, 0.0558], ["Si", 0.6668, 0.1671, 0.0566], ["Si", 0.834, 0.5007, 0.056], ["Si", 0.0001, 0.8334, 0.0564], ["Si", 0.9999, 0.3336, 0.0558], ["C", 0.1667, 0.5, 0.0703], ["C", 0.3333, 0.8333, 0.0703], ["C", 0.1667, 1.0, 0.0703], ["C", 0.3333, 0.3333, 0.0703], ["C", 0.5, 0.6667, 0.0703], ["C", 0.5, 0.1667, 0.0703], ["C", 0.6667, 0.5, 0.0703], ["C", 0.8333, 0.8333, 0.0703], ["C", 0.6667, 1.0, 0.0703], ["C", 0.8333, 0.3333, 0.0703], ["C", 0.0, 0.6667, 0.0703], ["C", 0.0, 0.1667, 0.0703], ["Si", 0.1667, 0.5, 0.1126], ["Si", 0.3333, 0.8333, 0.1126], ["Si", 0.1667, 1.0, 0.1126], ["Si", 0.3333, 0.3333, 0.1126], ["Si", 0.5, 0.6667, 0.1126], ["Si", 0.5, 0.1667, 0.1126], ["Si", 0.6667, 0.5, 0.1126], ["Si", 0.8333, 0.8333, 0.1126], ["Si", 0.6667, 1.0, 0.1126], ["Si", 0.8333, 0.3333, 0.1126], ["Si", 0.0, 0.6667, 0.1126], ["Si", 0.0, 0.1667, 0.1126], ["C", 0.1667, 0.6667, 0.1267], ["C", 0.3333, 0.0, 0.1267], ["C", 0.1667, 0.1667, 0.1267], ["C", 0.3333, 0.5, 0.1267], ["C", 0.5, 0.8333, 0.1267], ["C", 0.5, 0.3333, 0.1267], ["C", 0.6667, 0.6667, 0.1267], ["C", 0.8333, 0.0, 0.1267], ["C", 0.6667, 0.1667, 0.1267], ["C", 0.8333, 0.5, 0.1267], ["C", 0.0, 0.8333, 0.1267], ["C", 0.0, 0.3333, 0.1267], ["Si", 0.1667, 0.6667, 0.169], ["Si", 0.3333, 0.0, 0.169], ["Si", 0.1667, 0.1667, 0.169], ["Si", 0.3333, 0.5, 0.169], ["Si", 0.5, 0.8333, 0.169], ["Si", 0.5, 0.3333, 0.169], ["Si", 0.6667, 0.6667, 0.169], ["Si", 0.8333, 0.0, 0.169], ["Si", 0.6667, 0.1667, 0.169], ["Si", 0.8333, 0.5, 0.169], ["Si", 0.0, 0.8333, 0.169], ["Si", 0.0, 0.3333, 0.169], ["C", 1.0, 0.5, 0.1829], ["C", 0.1667, 0.8333, 0.1829], ["C", 0.0, 0.0, 0.1829], ["C", 0.1667, 0.3333, 0.1829], ["C", 0.3333, 0.6667, 0.1829], ["C", 0.3333, 0.1667, 0.1829], ["C", 0.5, 0.5, 0.1829], ["C", 0.6667, 0.8333, 0.1829], ["C", 0.5, 1.0, 0.1829], ["C", 0.6667, 0.3333, 0.1829], ["C", 0.8333, 0.6667, 0.1829], ["C", 0.8333, 0.1667, 0.1829], ["Si", 1.0, 0.5, 0.2253], ["Si", 0.1667, 0.8333, 0.2253], ["Si", 0.0, 0.0, 0.2253], ["Si", 0.1667, 0.3333, 0.2253], ["Si", 0.3333, 0.6667, 0.2253], ["Si", 0.3333, 0.1667, 0.2253], ["Si", 0.5, 0.5, 0.2253], ["Si", 0.6667, 0.8333, 0.2253], ["Si", 0.5, 1.0, 0.2253], ["Si", 0.6667, 0.3333, 0.2253], ["Si", 0.8333, 0.6667, 0.2253], ["Si", 0.8333, 0.1667, 0.2253], ["C", 0.1667, 0.6667, 0.2394], ["C", 0.3333, 0.0, 0.2394], ["C", 0.1667, 0.1667, 0.2394], ["C", 0.3333, 0.5, 0.2394], ["C", 0.5, 0.8333, 0.2394], ["C", 0.5, 0.3333, 0.2394], ["C", 0.6667, 0.6667, 0.2394], ["C", 0.8333, 0.0, 0.2394], ["C", 0.6667, 0.1667, 0.2394], ["C", 0.8333, 0.5, 0.2394], ["C", 0.0, 0.8333, 0.2394], ["C", 0.0, 0.3333, 0.2394], ["H", 0.1667, 0.6667, 0.2633], ["H", 0.3333, 0.0, 0.2633], ["H", 0.1667, 0.1667, 0.2633], ["H", 0.3333, 0.5, 0.2633], ["H", 0.5, 0.8333, 0.2633], ["H", 0.5, 0.3333, 0.2633], ["H", 0.6667, 0.6667, 0.2633], ["H", 0.8333, 0.0, 0.2633], ["H", 0.6667, 0.1667, 0.2633], ["H", 0.8333, 0.5, 0.2633], ["H", 0.0, 0.8333, 0.2633], ["H", 0.0, 0.3333, 0.2633], ["O", 0.8344, 0.8869, 0.8392], ["Ta", 0.8403, 0.0259, 0.6786], ["Ta", 0.3373, 0.1938, 0.9157], ["O", 0.6919, 0.6195, 0.8087], ["Al", 0.0721, 0.7027, 0.6782], ["Al", 0.1452, 0.8562, 0.7925], ["O", 0.9999, 0.9771, 0.9641], ["Al", 0.5331, 0.4367, 0.6823], ["O", 0.1473, 0.8165, 0.963], ["O", 0.1607, 0.7536, 0.7608], ["O", 0.6626, 0.7952, 0.7524], ["Ta", 0.1821, 0.2001, 0.6844], ["O", 0.2247, 0.4236, 0.8576], ["O", 0.5075, 0.1837, 0.919], ["O", 0.5198, 0.687, 0.9176], ["O", 0.6696, 0.3498, 0.6486], ["O", 0.36, 0.2108, 0.8747], ["O", 0.2484, 0.8463, 0.8223], ["O", 0.0006, 0.1852, 0.6948], ["O", 0.326, 0.156, 0.6502], ["Ta", 0.5841, 0.6276, 0.7763], ["O", 0.51, 0.536, 0.9633], ["O", 0.13, 0.2462, 0.7991], ["O", 0.9109, 0.6482, 0.6981], ["O", 0.4197, 0.0564, 0.7126], ["O", 0.8296, 0.8762, 0.7036], ["O", 0.483, 0.7737, 0.7016], ["O", 0.8202, 0.795, 0.9169], ["O", 0.8117, 0.6446, 0.6485], ["Al", 0.6712, 0.6929, 0.9425], ["O", 0.7088, 0.5851, 0.7471], ["O", 0.0325, 0.6985, 0.9139], ["Al", 0.7763, 0.695, 0.7115], ["O", 0.4617, 0.9165, 0.7537], ["O", 0.8184, 0.6799, 0.9637], ["O", 0.1525, 0.0151, 0.9138], ["O", 0.8102, 0.1422, 0.6489], ["O", 0.2239, 0.8069, 0.7014], ["Ta", 0.5212, 0.87, 0.9333], ["O", 0.9888, 0.0186, 0.6501], ["Ta", 0.1609, 0.6577, 0.9337], ["O", 0.9405, 0.3895, 0.8014], ["O", 0.9912, 0.477, 0.8629], ["O", 0.3595, 0.3928, 0.9143], ["O", 0.1661, 0.2104, 0.7345], ["O", 0.4698, 0.9989, 0.65], ["O", 0.3413, 0.8274, 0.919], ["O", 0.8312, 0.0421, 0.7857], ["O", 0.5147, 0.9925, 0.9649], ["O", 0.6011, 0.6165, 0.6953], ["Al", 0.8319, 0.4726, 0.8751], ["O", 0.162, 0.8343, 0.6494], ["O", 0.6725, 0.3582, 0.8586], ["Ta", 0.9999, 0.8513, 0.933], ["O", 0.4551, 0.2306, 0.816], ["O", 0.887, 0.4716, 0.747], ["Ta", 0.378, 0.7755, 0.8216], ["O", 0.6687, 0.409, 0.7005], ["Ta", 0.3857, 0.5428, 0.8796], ["Al", 0.2979, 0.8993, 0.7376], ["O", 0.8156, 0.1891, 0.9623], ["Al", 0.3339, 0.4981, 0.9436], ["O", 0.4973, 0.5074, 0.6486], ["Al", 0.8051, 0.4972, 0.6698], ["Ta", 0.4803, 0.1173, 0.789], ["O", 0.3382, 0.6685, 0.9643], ["O", 0.9481, 0.1962, 0.8426], ["Ta", 0.3266, 0.9981, 0.677], ["O", 0.8709, 0.6511, 0.8629], ["O", 0.4178, 0.4485, 0.767], ["Al", 0.7051, 0.4147, 0.7395], ["O", 0.1462, 0.4701, 0.7542], ["O", 0.9866, 0.5318, 0.6543], ["O", 0.6542, 0.8319, 0.9636], ["O", 0.6527, 0.0339, 0.9138], ["O", 0.292, 0.0138, 0.7709], ["O", 0.4839, 0.7033, 0.7979], ["O", 0.3659, 0.3337, 0.6979], ["Ta", 0.8721, 0.7372, 0.8277], ["O", 0.6665, 0.8373, 0.6504], ["Ta", 0.2118, 0.3413, 0.7632], ["Ta", 0.595, 0.8995, 0.7298], ["O", 0.3316, 0.1828, 0.9613], ["Ta", 0.9486, 0.0601, 0.8143], ["Ta", 0.0327, 0.5458, 0.7741], ["O", 0.2289, 0.5419, 0.9148], ["Ta", 0.6962, 0.2264, 0.9331], ["O", 0.2025, 0.585, 0.8116], ["O", 0.1844, 0.318, 0.6502], ["O", 0.4102, 0.7206, 0.8597], ["O", 0.6665, 0.3298, 0.9648], ["O", 0.518, 0.9845, 0.8108], ["O", 0.8157, 0.3825, 0.9106], ["Al", 0.5137, 0.6842, 0.6699], ["O", 0.605, 0.2595, 0.7623], ["O", 0.9779, 0.6711, 0.8013], ["O", 0.0359, 0.9272, 0.8066], ["O", 0.1674, 0.0209, 0.6933], ["Al", 0.5039, 0.325, 0.8508], ["O", 0.3576, 0.6635, 0.6502], ["O", 0.7194, 0.0599, 0.7073], ["Ta", 0.0557, 0.3998, 0.8354], ["O", 0.1933, 0.3602, 0.9643], ["O", 0.0317, 0.5257, 0.9634], ["O", 0.5042, 0.4951, 0.8595]]}, "structure_after_r2scan": {"lattice_angstrom": [[9.228, 5.328, 0.0], [-9.228, 5.328, 0.0], [0.0, 0.0, 44.707]], "sites_fractional": [["Si", 0.999, 0.5028, 0.615], ["Si", 0.1645, 0.8312, 0.6118], ["Si", 0.9975, 0.0005, 0.6128], ["Si", 0.1697, 0.3301, 0.6141], ["Si", 0.3392, 0.6649, 0.6146], ["Si", 0.3295, 0.1623, 0.6119], ["Si", 0.4965, 0.4984, 0.6111], ["Si", 0.6672, 0.834, 0.6128], ["Si", 0.4963, 0.999, 0.613], ["Si", 0.6622, 0.3361, 0.6123], ["Si", 0.8288, 0.6633, 0.6127], ["Si", 0.8288, 0.1635, 0.6131], ["C", 0.1679, 0.6645, 0.6006], ["C", 0.3304, 0.9973, 0.5982], ["C", 0.1647, 0.1639, 0.5985], ["C", 0.3303, 0.4976, 0.5983], ["C", 0.5005, 0.8346, 0.5993], ["C", 0.4953, 0.3306, 0.5983], ["C", 0.6647, 0.6664, 0.5983], ["C", 0.8319, 0.9995, 0.5983], ["C", 0.6637, 0.1678, 0.5998], ["C", 0.8334, 0.4985, 0.5987], ["C", 0.9976, 0.8324, 0.5995], ["C", 0.0, 0.3342, 0.6019], ["Si", 0.1669, 0.6655, 0.5574], ["Si", 0.3327, 0.9994, 0.5563], ["Si", 0.1663, 0.1662, 0.5566], ["Si", 0.3324, 0.4995, 0.5567], ["Si", 0.5001, 0.8335, 0.557], ["Si", 0.4989, 0.3326, 0.5564], ["Si", 0.6664, 0.667, 0.5565], ["Si", 0.8328, 0.9995, 0.5565], ["Si", 0.666, 0.1668, 0.557], ["Si", 0.8338, 0.4995, 0.5567], ["Si", 0.9994, 0.8334, 0.5569], ["Si", 0.0003, 0.3341, 0.5578], ["C", 0.1667, 0.5, 0.5427], ["C", 0.3333, 0.8333, 0.5427], ["C", 0.1667, 1.0, 0.5427], ["C", 0.3333, 0.3333, 0.5427], ["C", 0.5, 0.6667, 0.5427], ["C", 0.5, 0.1667, 0.5427], ["C", 0.6667, 0.5, 0.5427], ["C", 0.8333, 0.8333, 0.5427], ["C", 0.6667, 1.0, 0.5427], ["C", 0.8333, 0.3333, 0.5427], ["C", 0.0, 0.6667, 0.5427], ["C", 0.0, 0.1667, 0.5427], ["Si", 0.1667, 0.5, 0.5003], ["Si", 0.3333, 0.8333, 0.5003], ["Si", 0.1667, 1.0, 0.5003], ["Si", 0.3333, 0.3333, 0.5003], ["Si", 0.5, 0.6667, 0.5003], ["Si", 0.5, 0.1667, 0.5003], ["Si", 0.6667, 0.5, 0.5003], ["Si", 0.8333, 0.8333, 0.5003], ["Si", 0.6667, 1.0, 0.5003], ["Si", 0.8333, 0.3333, 0.5003], ["Si", 0.0, 0.6667, 0.5003], ["Si", 0.0, 0.1667, 0.5003], ["C", 0.1667, 0.6667, 0.4862], ["C", 0.3333, 0.0, 0.4862], ["C", 0.1667, 0.1667, 0.4862], ["C", 0.3333, 0.5, 0.4862], ["C", 0.5, 0.8333, 0.4862], ["C", 0.5, 0.3333, 0.4862], ["C", 0.6667, 0.6667, 0.4862], ["C", 0.8333, 0.0, 0.4862], ["C", 0.6667, 0.1667, 0.4862], ["C", 0.8333, 0.5, 0.4862], ["C", 0.0, 0.8333, 0.4862], ["C", 0.0, 0.3333, 0.4862], ["Si", 0.1667, 0.6667, 0.444], ["Si", 0.3333, 0.0, 0.444], ["Si", 0.1667, 0.1667, 0.444], ["Si", 0.3333, 0.5, 0.444], ["Si", 0.5, 0.8333, 0.444], ["Si", 0.5, 0.3333, 0.444], ["Si", 0.6667, 0.6667, 0.444], ["Si", 0.8333, 0.0, 0.444], ["Si", 0.6667, 0.1667, 0.444], ["Si", 0.8333, 0.5, 0.444], ["Si", 0.0, 0.8333, 0.444], ["Si", 0.0, 0.3333, 0.444], ["C", 1.0, 0.5, 0.4301], ["C", 0.1667, 0.8333, 0.4301], ["C", 0.0, 0.0, 0.4301], ["C", 0.1667, 0.3333, 0.4301], ["C", 0.3333, 0.6667, 0.4301], ["C", 0.3333, 0.1667, 0.4301], ["C", 0.5, 0.5, 0.4301], ["C", 0.6667, 0.8333, 0.4301], ["C", 0.5, 1.0, 0.4301], ["C", 0.6667, 0.3333, 0.4301], ["C", 0.8333, 0.6667, 0.4301], ["C", 0.8333, 0.1667, 0.4301], ["Si", 1.0, 0.5, 0.3877], ["Si", 0.1667, 0.8333, 0.3877], ["Si", 0.0, 0.0, 0.3877], ["Si", 0.1667, 0.3333, 0.3877], ["Si", 0.3333, 0.6667, 0.3877], ["Si", 0.3333, 0.1667, 0.3877], ["Si", 0.5, 0.5, 0.3877], ["Si", 0.6667, 0.8333, 0.3877], ["Si", 0.5, 1.0, 0.3877], ["Si", 0.6667, 0.3333, 0.3877], ["Si", 0.8333, 0.6667, 0.3877], ["Si", 0.8333, 0.1667, 0.3877], ["C", 0.1667, 0.6667, 0.3736], ["C", 0.3333, 0.0, 0.3736], ["C", 0.1667, 0.1667, 0.3736], ["C", 0.3333, 0.5, 0.3736], ["C", 0.5, 0.8333, 0.3736], ["C", 0.5, 0.3333, 0.3736], ["C", 0.6667, 0.6667, 0.3736], ["C", 0.8333, 0.0, 0.3736], ["C", 0.6667, 0.1667, 0.3736], ["C", 0.8333, 0.5, 0.3736], ["C", 0.0, 0.8333, 0.3736], ["C", 0.0, 0.3333, 0.3736], ["H", 0.1667, 0.6667, 0.3497], ["H", 0.3333, 0.0, 0.3497], ["H", 0.1667, 0.1667, 0.3497], ["H", 0.3333, 0.5, 0.3497], ["H", 0.5, 0.8333, 0.3497], ["H", 0.5, 0.3333, 0.3497], ["H", 0.6667, 0.6667, 0.3497], ["H", 0.8333, 0.0, 0.3497], ["H", 0.6667, 0.1667, 0.3497], ["H", 0.8333, 0.5, 0.3497], ["H", 0.0, 0.8333, 0.3497], ["H", 0.0, 0.3333, 0.3497], ["Si", 0.0051, 0.5018, 0.9999], ["Si", 0.1647, 0.831, 0.0], ["Si", 0.0014, 0.9979, 0.9997], ["Si", 0.1704, 0.3355, 0.9996], ["Si", 0.3352, 0.6669, 0.0018], ["Si", 0.3334, 0.1697, 0.9975], ["Si", 0.5031, 0.5047, 0.0006], ["Si", 0.6672, 0.8353, 0.0011], ["Si", 0.5023, 0.9998, 0.0011], ["Si", 0.6669, 0.3329, 0.0006], ["Si", 0.8329, 0.6673, 0.0006], ["Si", 0.8327, 0.1707, 0.9988], ["C", 0.1693, 0.6683, 0.0146], ["C", 0.3335, 0.0011, 0.0122], ["C", 0.1669, 0.1665, 0.0132], ["C", 0.336, 0.5015, 0.0149], ["C", 0.501, 0.8337, 0.0149], ["C", 0.5004, 0.3354, 0.0131], ["C", 0.6684, 0.6693, 0.0148], ["C", 0.835, 0.003, 0.0126], ["C", 0.6666, 0.167, 0.0148], ["C", 0.8358, 0.5009, 0.0132], ["C", 0.0004, 0.8322, 0.0146], ["C", 0.0014, 0.3337, 0.0133], ["Si", 0.167, 0.6669, 0.0566], ["Si", 0.3331, 0.0004, 0.0556], ["Si", 0.1667, 0.1665, 0.0557], ["Si", 0.3338, 0.5001, 0.0566], ["Si", 0.5001, 0.8331, 0.0568], ["Si", 0.4994, 0.3334, 0.0558], ["Si", 0.6668, 0.667, 0.0567], ["Si", 0.8339, 0.001, 0.0558], ["Si", 0.6668, 0.1667, 0.0565], ["Si", 0.834, 0.5002, 0.056], ["Si", 0.0001, 0.833, 0.0564], ["Si", 1.0, 0.333, 0.0558], ["C", 0.1667, 0.5, 0.0703], ["C", 0.3333, 0.8333, 0.0703], ["C", 0.1667, 1.0, 0.0703], ["C", 0.3333, 0.3333, 0.0703], ["C", 0.5, 0.6667, 0.0703], ["C", 0.5, 0.1667, 0.0703], ["C", 0.6667, 0.5, 0.0703], ["C", 0.8333, 0.8333, 0.0703], ["C", 0.6667, 1.0, 0.0703], ["C", 0.8333, 0.3333, 0.0703], ["C", 0.0, 0.6667, 0.0703], ["C", 0.0, 0.1667, 0.0703], ["Si", 0.1667, 0.5, 0.1126], ["Si", 0.3333, 0.8333, 0.1126], ["Si", 0.1667, 1.0, 0.1126], ["Si", 0.3333, 0.3333, 0.1126], ["Si", 0.5, 0.6667, 0.1126], ["Si", 0.5, 0.1667, 0.1126], ["Si", 0.6667, 0.5, 0.1126], ["Si", 0.8333, 0.8333, 0.1126], ["Si", 0.6667, 1.0, 0.1126], ["Si", 0.8333, 0.3333, 0.1126], ["Si", 0.0, 0.6667, 0.1126], ["Si", 0.0, 0.1667, 0.1126], ["C", 0.1667, 0.6667, 0.1267], ["C", 0.3333, 0.0, 0.1267], ["C", 0.1667, 0.1667, 0.1267], ["C", 0.3333, 0.5, 0.1267], ["C", 0.5, 0.8333, 0.1267], ["C", 0.5, 0.3333, 0.1267], ["C", 0.6667, 0.6667, 0.1267], ["C", 0.8333, 0.0, 0.1267], ["C", 0.6667, 0.1667, 0.1267], ["C", 0.8333, 0.5, 0.1267], ["C", 0.0, 0.8333, 0.1267], ["C", 0.0, 0.3333, 0.1267], ["Si", 0.1667, 0.6667, 0.169], ["Si", 0.3333, 0.0, 0.169], ["Si", 0.1667, 0.1667, 0.169], ["Si", 0.3333, 0.5, 0.169], ["Si", 0.5, 0.8333, 0.169], ["Si", 0.5, 0.3333, 0.169], ["Si", 0.6667, 0.6667, 0.169], ["Si", 0.8333, 0.0, 0.169], ["Si", 0.6667, 0.1667, 0.169], ["Si", 0.8333, 0.5, 0.169], ["Si", 0.0, 0.8333, 0.169], ["Si", 0.0, 0.3333, 0.169], ["C", 1.0, 0.5, 0.1829], ["C", 0.1667, 0.8333, 0.1829], ["C", 0.0, 0.0, 0.1829], ["C", 0.1667, 0.3333, 0.1829], ["C", 0.3333, 0.6667, 0.1829], ["C", 0.3333, 0.1667, 0.1829], ["C", 0.5, 0.5, 0.1829], ["C", 0.6667, 0.8333, 0.1829], ["C", 0.5, 1.0, 0.1829], ["C", 0.6667, 0.3333, 0.1829], ["C", 0.8333, 0.6667, 0.1829], ["C", 0.8333, 0.1667, 0.1829], ["Si", 1.0, 0.5, 0.2253], ["Si", 0.1667, 0.8333, 0.2253], ["Si", 0.0, 0.0, 0.2253], ["Si", 0.1667, 0.3333, 0.2253], ["Si", 0.3333, 0.6667, 0.2253], ["Si", 0.3333, 0.1667, 0.2253], ["Si", 0.5, 0.5, 0.2253], ["Si", 0.6667, 0.8333, 0.2253], ["Si", 0.5, 1.0, 0.2253], ["Si", 0.6667, 0.3333, 0.2253], ["Si", 0.8333, 0.6667, 0.2253], ["Si", 0.8333, 0.1667, 0.2253], ["C", 0.1667, 0.6667, 0.2394], ["C", 0.3333, 0.0, 0.2394], ["C", 0.1667, 0.1667, 0.2394], ["C", 0.3333, 0.5, 0.2394], ["C", 0.5, 0.8333, 0.2394], ["C", 0.5, 0.3333, 0.2394], ["C", 0.6667, 0.6667, 0.2394], ["C", 0.8333, 0.0, 0.2394], ["C", 0.6667, 0.1667, 0.2394], ["C", 0.8333, 0.5, 0.2394], ["C", 0.0, 0.8333, 0.2394], ["C", 0.0, 0.3333, 0.2394], ["H", 0.1667, 0.6667, 0.2633], ["H", 0.3333, 0.0, 0.2633], ["H", 0.1667, 0.1667, 0.2633], ["H", 0.3333, 0.5, 0.2633], ["H", 0.5, 0.8333, 0.2633], ["H", 0.5, 0.3333, 0.2633], ["H", 0.6667, 0.6667, 0.2633], ["H", 0.8333, 0.0, 0.2633], ["H", 0.6667, 0.1667, 0.2633], ["H", 0.8333, 0.5, 0.2633], ["H", 0.0, 0.8333, 0.2633], ["H", 0.0, 0.3333, 0.2633], ["O", 0.8421, 0.8647, 0.8348], ["Ta", 0.8447, 0.0227, 0.6776], ["Ta", 0.338, 0.1823, 0.916], ["O", 0.7068, 0.589, 0.8084], ["Al", 0.0831, 0.6972, 0.6779], ["Al", 0.1652, 0.8408, 0.7915], ["O", 1.0, 0.9725, 0.9637], ["Al", 0.5495, 0.4186, 0.6777], ["O", 0.145, 0.8095, 0.963], ["O", 0.1865, 0.7384, 0.7603], ["O", 0.6792, 0.7751, 0.7551], ["Ta", 0.1922, 0.193, 0.6827], ["O", 0.234, 0.4109, 0.8582], ["O", 0.5086, 0.1731, 0.919], ["O", 0.5204, 0.6779, 0.9177], ["O", 0.657, 0.3616, 0.6487], ["O", 0.3617, 0.1973, 0.8748], ["O", 0.2682, 0.8323, 0.8214], ["O", 0.0074, 0.1742, 0.6946], ["O", 0.3237, 0.1471, 0.6491], ["Ta", 0.5986, 0.604, 0.7768], ["O", 0.5106, 0.5308, 0.9633], ["O", 0.1505, 0.2226, 0.797], ["O", 0.9242, 0.6507, 0.6979], ["O", 0.4245, 0.0464, 0.7125], ["O", 0.8136, 0.8656, 0.7056], ["O", 0.4985, 0.7524, 0.7031], ["O", 0.821, 0.7846, 0.9166], ["O", 0.8227, 0.6463, 0.6483], ["Al", 0.6728, 0.6867, 0.9429], ["O", 0.7236, 0.5696, 0.7465], ["O", 0.0335, 0.6896, 0.914], ["Al", 0.7821, 0.6854, 0.7118], ["O", 0.4889, 0.9065, 0.7519], ["O", 0.8198, 0.6752, 0.9639], ["O", 0.1536, 0.0038, 0.9136], ["O", 0.8151, 0.1416, 0.649], ["O", 0.2377, 0.7976, 0.7005], ["Ta", 0.5202, 0.8617, 0.9335], ["O", 0.9909, 0.0121, 0.6496], ["Ta", 0.1615, 0.6475, 0.9338], ["O", 0.9548, 0.3724, 0.8002], ["O", 0.9925, 0.4512, 0.8626], ["O", 0.3643, 0.3844, 0.9144], ["O", 0.1841, 0.2017, 0.7315], ["O", 0.4761, 0.9997, 0.6495], ["O", 0.341, 0.8198, 0.9188], ["O", 0.8558, 0.0309, 0.7812], ["O", 0.5176, 0.9896, 0.9645], ["O", 0.6165, 0.5978, 0.6928], ["Al", 0.8375, 0.4541, 0.8749], ["O", 0.1679, 0.8282, 0.6492], ["O", 0.6777, 0.3404, 0.8587], ["Ta", 0.0003, 0.8423, 0.9336], ["O", 0.4682, 0.2084, 0.8163], ["O", 0.9074, 0.4611, 0.746], ["Ta", 0.3953, 0.7586, 0.8212], ["O", 0.6889, 0.3981, 0.7003], ["Ta", 0.3968, 0.5296, 0.8798], ["Al", 0.3224, 0.8858, 0.7369], ["O", 0.818, 0.182, 0.9624], ["Al", 0.336, 0.4916, 0.9436], ["O", 0.4964, 0.5031, 0.6475], ["Al", 0.8168, 0.5, 0.6699], ["Ta", 0.5003, 0.1005, 0.7889], ["O", 0.3395, 0.6655, 0.9641], ["O", 0.9635, 0.1774, 0.8399], ["Ta", 0.3317, 0.991, 0.6768], ["O", 0.8846, 0.6334, 0.8615], ["O", 0.435, 0.4267, 0.7655], ["Al", 0.723, 0.4007, 0.7389], ["O", 0.1676, 0.4564, 0.7537], ["O", 0.9907, 0.5259, 0.6539], ["O", 0.6547, 0.8258, 0.9636], ["O", 0.6527, 0.0239, 0.9137], ["O", 0.3135, 0.9984, 0.7702], ["O", 0.4914, 0.6756, 0.7979], ["O", 0.3812, 0.3206, 0.6945], ["Ta", 0.8876, 0.7177, 0.8261], ["O", 0.6721, 0.8324, 0.6502], ["Ta", 0.2302, 0.3241, 0.7618], ["Ta", 0.6235, 0.883, 0.7292], ["O", 0.3323, 0.177, 0.9611], ["Ta", 0.9641, 0.0419, 0.8113], ["Ta", 0.0526, 0.5301, 0.7733], ["O", 0.2302, 0.533, 0.9148], ["Ta", 0.6974, 0.2161, 0.9338], ["O", 0.2139, 0.567, 0.8119], ["O", 0.1866, 0.3144, 0.6499], ["O", 0.4261, 0.7081, 0.8596], ["O", 0.6678, 0.3245, 0.9644], ["O", 0.539, 0.9654, 0.8099], ["O", 0.8195, 0.3701, 0.9109], ["Al", 0.5215, 0.6697, 0.6692], ["O", 0.6246, 0.2461, 0.7624], ["O", 0.9972, 0.6562, 0.7996], ["O", 0.0523, 0.9099, 0.8047], ["O", 0.1691, 0.0099, 0.6917], ["Al", 0.5085, 0.3048, 0.8511], ["O", 0.3667, 0.6635, 0.6501], ["O", 0.7198, 0.0498, 0.7057], ["Ta", 0.0652, 0.3822, 0.8352], ["O", 0.1948, 0.3558, 0.9641], ["O", 0.0314, 0.5178, 0.9635], ["O", 0.5109, 0.4777, 0.8594]]}, "definitions": "The barrier for holes is the channel's valence edge less the insulator's, and that for electrons is the insulator's conduction edge less the channel's. By our own rule, the glass's valence edge passes over one filled level for every 20 anions, which in oxides usually puts it 0.2 to 0.7 eV under the highest, and with nitrogen can put it further. Its conduction edge passes over up to as many empty levels that are spread over fewer than ten atoms.", "notes_on_the_results": {"known_limit": "Against 12 measured cases on GaN and SiC, ten of this method's conduction edges were within about 0.8 eV, as often high as low. MgO's was about 3 eV too low, and that of an oxide of Al and Ti 1.5 eV too high. So a change in the barrier for electrons between insulators was no better than predicting none. "}, "run_times": ["r²SCAN and HSE06 on the channel's crystal (8 atoms): 8 s on 16 vCPUs (Intel Xeon).", "melt, quench and vibrations of the glass with PET-MAD, 6 runs (105 atoms): 1,544 to 1,998 s each on 4 vCPUs (AMD EPYC, Intel Xeon).", "r²SCAN relaxation of the glass in the DFT code, 6 runs (105 atoms): 143 to 488 s each on 16 vCPUs (AMD EPYC).", "levels of the glass in the DFT code, once with HSE06 and twice with dielectric-dependent PBE0, 6 runs (105 atoms): 181 to 343 s each on 16 vCPUs (AMD EPYC).", "melt and quench of the insulator on the channel with PET-MAD, 10 runs (273 atoms): 668 to 1,260 s each on 16 vCPUs (AMD EPYC, Intel Xeon).", "r²SCAN relaxation of the stack in the DFT code, 10 runs (369 atoms): 158 to 408 s each on 16 vCPUs (AMD EPYC, Intel Xeon)."]}